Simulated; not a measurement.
{"formula": "CsNa3(NO3)4", "space_group": "R32", "property": "effective masses", "method": {"name": "r²SCAN without spin–orbit coupling or phonons, as the bare bands' conductivity masses, averaged over each edge's carriers at 300 K", "program": "The DFT code and BoltzTraP2 26.3.1", "known_error": "We have no test on bands as narrow as its holes', whose masses depend strongly on the functional, and whose real carriers often hop as small polarons, while in our tests the electrons' masses of 12 semiconductors were 8% off HSE06's."}, "notes": ["A carrier's mass is the harmonic mean over directions.", "The distance to the next band is the least at one k-point, among the states within 0.1 eV of the edge.", "A density-of-states mass gives the effective density of states at 300 K, and can lie under the conductivity mass where a band isn't parabolic.", "Values are capped at 50 mₑ. A heavier mass is only rough, and the interpolation's noise can make it far too light.", "Coordinates of k are in the reciprocal axes of the conventional cell.", "The remaining notes are on the crystal's structure and ground state.", "The gap in r²SCAN is typically 20 to 30% too narrow, by our tests."], "values": {"electron_mass_mₑ": 2.9, "electron_masses_by_direction_mₑ": {"in the ab plane": 2.4, "along c": 4.5}, "electron_density_of_states_mass_mₑ": 2.9, "effective_density_of_conduction_states_at_300_K_per_cm3": 1.2e+20, "conduction_bottom_at": "zone-boundary point k = (0, 1, 0.5)", "distance_to_the_next_conduction_band_eV": 0.3, "hole_mass_mₑ": "over 50", "hole_masses_by_direction_mₑ": {"in the ab plane": "over 50", "along c": "over 50"}, "hole_density_of_states_mass_mₑ": 33, "effective_density_of_valence_states_at_300_K_per_cm3": 4.8e+21, "valence_top_at": "Γ", "distance_to_the_next_valence_band_eV": 0.44}, "structure": {"cell": {"a": 10.403, "c": 9.323}, "sites": [["Cs", "3a", 0, 0, 0], ["Na", "9d", 0.5365, 0, 0], ["N", "3b", 0, 0, 0.5], ["N", "9e", 0.4685, 0, 0.5], ["O", "9e", 0.5901, 0, 0.5], ["O", "9e", 0.8795, 0, 0.5], ["O", "18f", 0.0208, 0.2221, 0.7888]], "relaxed_in": "r²SCAN", "starting_structure": "a calculated one from the Alexandria database"}, "ground_state": {"method": "r²SCAN", "program": "dft", "energy_above_hull_meV_per_atom": 35, "magnetic_order": "none"}, "notes_on_the_results": {"notes": ["The valence band comes within 0.02 eV of its top at the zone-boundary point k = (0, 1, 0.5) too.", "Holes, whose edge lies at Γ: 230 mₑ in the ab plane and 24000 along c, with a harmonic mean of 350. Their band comes within 0.02 eV of that edge at the zone-boundary point k = (0, 1, 0.5), where the gap counts as direct. Their density-of-states mass, with all bands and valleys, is 33.1 mₑ. At the edge's own wavevector, the next band lies 0.47 eV lower. Among the states within 0.1 eV of the edge, that vertical distance falls to about 0.44 eV."]}, "run_times": {"this_property": ["r²SCAN single point with band energies, 2 runs (20 atoms, 54 k-points): 17 s (bands at 1 k-point) and 22 s (bands at 29 k-points) on 4 vCPUs (Intel Xeon).", "r²SCAN single point with band energies, 3 runs (20 atoms, 54 k-points): from 16 s (bands at 127 k-points) to 44 s (bands at 320 k-points) on 16 vCPUs (Intel Xeon), summing to 95 s.", "BoltzTraP2, band interpolation and Boltzmann transport (20 atoms, 6 bands, 120 irreducible k-points): 6 s on 4 vCPUs (Intel Xeon).", "Together these used 28 vCPU-minutes."]}}